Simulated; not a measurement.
{"material": "IrO₂ on AlGaN₂(10-10)", "family": "contacts to nitride semiconductors", "design": {"semiconductor": "AlGaN2", "face": "(10-10)", "contact": "IrO2"}, "name": "IrO₂ on AlGaN₂(10-10)", "semiconductor": "AlGaN2", "semiconductor_face": "(10-10)", "contact": "IrO2", "contact_structure": "rutile type", "contact_space_group": "P4_2/mnm", "spin": "none, so any magnetic order is left out", "terminating_element": null, "segregated_element": null, "method": "Periodic cells of alternating semiconductor and contact, each with two interfaces and its own orientation of the contact, which takes the strain. The learned potential PET-MAD chose each cell's endings and arrangement. Our DFT code then relaxed all but the semiconductor's middle in r²SCAN (PAW, 480 eV). A barrier joins r²SCAN's Fermi level to the bulk's HSE06 band edges through the electrostatic potential in that middle, with spin–orbit coupling in the valence edge. It is the named face's, and the interface energy is the mean of that face's and the opposite one's. The interface energy is against the bulk semiconductor and the strained contact, whose strain energy is the learned potential's, at the chemical potentials given, which are in the middle of any range that is left free, and against the pure element for any added atoms. That with no reservoir has each cell at the potentials that favour it least, of those that the two crystals allow with the difference between the two mixed elements held as given. A relaxation has settled once its forces are under 0.12 eV/Å and the next step promises under 0.03 eV, or once they are under 0.35 eV/Å and two steps have gained under 0.03 eV.", "check_against_measurements": {"summary": "This method failed its comparison with measurements on such contacts. Against published electron barriers of 13 contacts on GaN and AlN, it was 1.16 eV off (root mean square), though studies of n-type and p-type layers differ by more than that among themselves. Within one study, the difference between two contacts was 1.00 eV off, which is worse than the 0.42 eV of predicting none. AlGaN₂, BN, most compounds and interface energies are unchecked. That comparison came before the search was made to favour stoichiometric faces, and a rerun of most of its cases was still worse than predicting none. The calculated gaps of GaN and AlN are 3.15 and 5.61 eV, against a measured 3.43 (Liu et al., MRS Proceedings) and 6.02 (Physical Review B 82, 075208, 2010). So these values are this method's, and aren't known to be a real contact's.", "properties": {}}, "notes": ["this face is nonpolar, but the ordered crystal's two sides differ, so the barrier is one side's, and is rough, as the potential's slope in the semiconductor's middle is followed in a straight line to the face", "every interface is clean and at 0 K; the search lets the outer 3 to 4 Å of each crystal mix, which for a reactive metal can take up most or all of the contact, as that may be only 11 Å thick", "the search is short and can miss the lowest arrangement, and the barriers have no image lowering or band bending", "the k-mesh is shifted to leave out the zone's centre, so states at a band's very edge aren't sampled; a negative barrier means that the Fermi level lies in the band, and its size is rough", "VASP supplied the band edges' small steps from the k-mesh to the true extrema, and the spin–orbit shift", "the two mixed elements' chemical potentials differ as the energies of formation of AlN and GaN do, or as nearly as the contact allows", "in choosing the cells, any more or less N than a stoichiometric face has was priced at whichever end of the semiconductor's range of chemical potentials favours it least", "AlGaN₂ is an ordered crystal, which stands for the alloy with equal parts"], "caution": "Some of these results are doubtful; see the notes after them.", "electron_barrier_eV": 2.2, "hole_barrier_eV": 1.98, "hse06_band_gap_eV": 4.18, "interface_energy_J_per_m2": 0.01, "interface_energy_with_no_reservoir_J_per_m2": 0.77, "values_are": "means over the cells", "cells_without_a_result": 0, "barrier_standard_error_eV": 0.19, "barrier_standard_error_is": "from the 0.27 eV by which such a contact's cells usually scatter", "chemical_potentials_against_the_elements_eV": {"Al": -2.6, "Ga": -0.65, "N": -0.65, "Ir": -1.42, "O": -0.71}, "cells": [{"contact_face": "(210)", "contact_strains_percent": [1.6, -0.5], "area_angstrom2": 64.1, "formula": "Al38Ga36Ir25N70O54", "electron_barrier_eV": 2.02, "hole_barrier_eV": 2.16, "interface_energy_J_per_m2": -0.05, "rough_electron_barrier_at_the_opposite_face_eV": 2.79, "k_mesh": [4, 4, 1], "largest_force_eV_per_angstrom": 0.06, "relaxation_settled": true, "thickest_mixed_layer_angstrom": 0.5, "contact_atoms": 79, "contact_atoms_over_3.6_angstrom_from_the_semiconductors": 44, "structure_from_the_learned_potential": {"lattice_angstrom": [[6.291, 0.0, 0.0], [0.0, 10.195, 0.0], [0.892, 1.666, 38.249]], "species": ["O", "O", "O", "Ir", "Ir", "O", "O", "O", "O", "Ir", "Ir", "Ir", "O", "O", "O", "O", "O", "Al", "Al", "N", "Al", "Al", "O", "O", "O", "Ga", "Ga", "N", "N", "N", "N", "Ga", "Ga", "N", "Al", "Al", "N", "Al", "Al", "N", "N", "Ga", "N", "Ga", "N", "N", "N", "Ga", "Ga", "Al", "N", "Al", "N", "Al", "N", "Al", "N", "Ga", "N", "Ga", "N", "Ga", "N", "Ga", "N", "Al", "N", "Al", "N", "Al", "N", "Al", "N", "Ga", "N", "Ga", "N", "Ga", "N", "Ga", "N", "Al", "N", "Al", "N", "Al", "N", "Al", "N", "Ga", "N", "Ga", "N", "Ga", "N", "Ga", "N", "Al", "N", "Al", "N", "Al", "N", "Al", "N", "Ga", "N", "Ga", "N", "Ga", "N", "Ga", "N", "Al", "N", "Al", "N", "Al", "N", "Al", "N", "Ga", "N", "Ga", "N", "Ga", "N", "Ga", "N", "Al", "Al", "N", "N", "Al", "Al", "N", "N", "Ga", "Ga", "N", "N", "N", "N", "Ga", "Ga", "N", "N", "Al", "Al", "N", "N", "Al", "Al", "Ga", "Ga", "N", "N", "N", "N", "Ga", "Ga", "O", "N", "Al", "Al", "O", "O", "Ir", "Ir", "O", "O", "O", "O", "Ir", "Ir", "O", "O", "O", "O", "Ir", "Ir", "O", "O", "O", "O", "Ir", "Ir", "O", "O", "O", "O", "Ir", "Ir", "O", "O", "O", "O", "Ir", "Ir", "O", "O", "O", "O", "Ir", "Ir", "O", "O", "O", "O", "Ir", "Ir", "O", "O", "O", "O", "Ir", "Ir", "O", "O", "O", "O", "Ir", "Ir"], "cartesian_positions_angstrom": [[6.199, 6.281, -15.066], [3.0, 6.28, -15.04], [4.45, 1.674, -14.944], [4.607, 5.127, -14.732], [1.453, 5.073, -14.711], [4.569, 8.471, -14.662], [1.46, 8.738, -14.638], [6.134, 3.916, -14.439], [3.082, 3.964, -14.349], [5.957, 2.114, -13.86], [1.535, 0.408, -13.96], [3.334, 2.263, -13.448], [6.084, 0.208, -13.087], [1.408, 2.106, -12.91], [3.226, 0.284, -12.93], [4.665, 5.442, -12.8], [1.472, 5.389, -12.782], [3.135, 5.154, -11.635], [6.266, 5.167, -11.567], [3.2, 3.19, -11.53], [6.255, 10.131, -11.291], [3.146, 10.131, -11.196], [6.275, 3.386, -11.138], [6.286, 8.346, -11.143], [3.14, 8.351, -11.117], [1.597, 2.561, -10.575], [4.703, 2.586, -10.488], [1.591, 5.7, -10.417], [1.538, 0.571, -10.446], [4.707, 5.699, -10.411], [4.727, 0.596, -10.427], [4.714, 7.574, -10.366], [1.568, 7.576, -10.361], [1.59, 3.187, -8.697], [1.581, 5.09, -8.652], [4.717, 5.1, -8.641], [4.705, 3.199, -8.653], [1.558, 10.217, -8.601], [4.724, 10.216, -8.59], [4.718, 8.325, -8.594], [1.568, 8.325, -8.592], [0.01, 2.563, -7.754], [0.005, 5.668, -7.717], [3.139, 2.552, -7.735], [3.14, 0.586, -7.718], [3.145, 5.674, -7.709], [6.289, 0.597, -7.706], [3.143, 7.634, -7.697], [6.29, 7.63, -7.696], [3.145, 0.012, -5.898], [3.145, 8.313, -5.893], [3.146, 5.104, -5.903], [3.144, 3.206, -5.91], [0.001, 0.015, -5.894], [-0.001, 8.314, -5.893], [0.002, 5.103, -5.905], [0.002, 3.206, -5.919], [1.573, 7.647, -4.994], [1.573, 5.681, -4.994], [1.573, 2.55, -4.994], [1.573, 0.584, -4.994], [4.718, 7.647, -4.994], [4.718, 5.681, -4.994], [4.718, 2.55, -4.994], [4.718, 0.584, -4.994], [4.718, 0.012, -3.178], [4.718, 8.314, -3.178], [4.718, 5.109, -3.178], [4.718, 3.217, -3.178], [1.573, 0.012, -3.178], [1.573, 8.314, -3.178], [1.573, 5.109, -3.178], [1.573, 3.217, -3.178], [3.145, 7.647, -2.27], [3.145, 5.681, -2.27], [3.145, 2.55, -2.27], [3.145, 0.584, -2.27], [0.0, 7.647, -2.27], [0.0, 5.681, -2.27], [0.0, 2.55, -2.27], [0.0, 0.584, -2.27], [0.0, 0.012, -0.454], [0.0, 8.314, -0.454], [0.0, 5.109, -0.454], [0.0, 3.217, -0.454], [3.145, 0.012, -0.454], [3.145, 8.314, -0.454], [3.145, 5.109, -0.454], [3.145, 3.217, -0.454], [4.718, 7.647, 0.454], [4.718, 5.681, 0.454], [4.718, 2.55, 0.454], [4.718, 0.584, 0.454], [1.573, 7.647, 0.454], [1.573, 5.681, 0.454], [1.573, 2.55, 0.454], [1.573, 0.584, 0.454], [1.573, 0.012, 2.27], [1.573, 8.314, 2.27], [1.573, 5.109, 2.27], [1.573, 3.217, 2.27], [4.718, 0.012, 2.27], [4.718, 8.314, 2.27], [4.718, 5.109, 2.27], [4.718, 3.217, 2.27], [0.0, 7.647, 3.178], [0.0, 5.681, 3.178], [0.0, 2.55, 3.178], [0.0, 0.584, 3.178], [3.145, 7.647, 3.178], [3.145, 5.681, 3.178], [3.145, 2.55, 3.178], [3.145, 0.584, 3.178], [3.145, 0.012, 4.994], [3.145, 8.314, 4.994], [3.145, 5.109, 4.994], [3.145, 3.217, 4.994], [0.0, 0.012, 4.994], [0.0, 8.314, 4.994], [0.0, 5.109, 4.994], [0.0, 3.217, 4.994], [1.569, 7.636, 5.869], [1.582, 5.675, 5.922], [1.578, 2.562, 5.917], [1.565, 0.597, 5.891], [4.713, 7.637, 5.871], [4.727, 5.676, 5.921], [4.723, 2.561, 5.918], [4.71, 0.596, 5.892], [1.525, 10.224, 7.692], [4.67, 10.221, 7.694], [1.529, 8.319, 7.665], [4.669, 8.317, 7.668], [4.772, 5.1, 7.755], [1.629, 5.099, 7.755], [4.763, 3.213, 7.76], [1.62, 3.213, 7.76], [6.247, 7.616, 8.515], [3.094, 7.618, 8.528], [6.235, 0.621, 8.595], [3.089, 0.616, 8.598], [0.066, 5.656, 8.681], [3.212, 5.658, 8.687], [0.05, 2.576, 8.685], [3.196, 2.573, 8.688], [6.137, 8.369, 10.275], [2.983, 8.357, 10.305], [6.123, 10.231, 10.371], [2.966, 10.224, 10.375], [0.142, 3.173, 10.572], [3.29, 3.174, 10.575], [0.176, 5.082, 10.574], [3.32, 5.084, 10.582], [4.574, 7.622, 11.032], [1.405, 7.614, 11.081], [4.519, 0.497, 11.348], [1.374, 0.496, 11.358], [4.932, 5.789, 11.375], [1.78, 5.762, 11.378], [4.864, 2.478, 11.493], [1.717, 2.475, 11.497], [3.963, 7.956, 12.888], [0.758, 7.849, 12.933], [4.166, 9.794, 12.999], [1.012, 9.731, 13.012], [5.33, 3.042, 13.246], [2.188, 3.041, 13.25], [5.413, 6.552, 13.39], [2.208, 6.519, 13.405], [5.719, 10.149, 13.721], [2.579, 10.116, 13.722], [3.816, 5.366, 13.821], [0.652, 5.372, 13.822], [3.827, 3.532, 14.468], [0.68, 3.522, 14.472], [3.924, 1.691, 15.192], [0.778, 1.696, 15.197], [5.475, 7.283, 15.262], [2.322, 7.271, 15.262], [2.38, 0.544, 15.623], [5.524, 0.544, 15.623], [2.258, 3.957, 15.627], [5.401, 3.959, 15.626], [0.797, 9.55, 15.939], [3.94, 9.551, 15.942], [3.9, 7.647, 16.452], [0.756, 7.647, 16.456], [3.865, 5.774, 17.053], [0.718, 5.774, 17.054], [5.455, 1.173, 17.436], [2.31, 1.188, 17.438], [5.43, 4.614, 17.479], [2.285, 4.615, 17.48], [5.468, 8.051, 17.626], [2.328, 8.044, 17.63], [3.864, 3.452, 17.898], [0.715, 3.451, 17.895], [3.878, 1.601, 18.561], [0.734, 1.601, 18.56], [3.888, 9.908, 19.139], [0.747, 9.908, 19.136], [5.449, 5.247, 19.341], [2.303, 5.259, 19.338], [5.467, 8.711, 19.48], [2.32, 8.718, 19.488], [5.45, 2.014, 19.684], [2.301, 2.095, 19.696], [3.891, 7.539, 19.846], [0.748, 7.536, 19.843], [3.876, 5.684, 20.498], [0.738, 5.682, 20.499], [3.829, 3.825, 21.199], [0.718, 3.818, 21.192], [5.466, 9.302, 21.34], [2.317, 9.371, 21.336], [5.413, 2.654, 21.504], [2.268, 2.605, 21.613], [5.455, 6.155, 21.626], [2.318, 6.139, 21.638], [3.879, 1.445, 21.874], [0.677, 1.449, 21.872], [3.911, 9.78, 22.5], [0.733, 9.79, 22.504]]}, "structure_relaxed_in_r2scan": {"lattice_angstrom": [[6.291, 0.0, 0.0], [0.0, 10.195, 0.0], [0.851, 1.763, 38.221]], "species": ["O", "O", "O", "Ir", "Ir", "O", "O", "O", "O", "Ir", "Ir", "Ir", "O", "O", "O", "O", "O", "Al", "Al", "N", "Al", "Al", "O", "O", "O", "Ga", "Ga", "N", "N", "N", "N", "Ga", "Ga", "N", "Al", "Al", "N", "Al", "Al", "N", "N", "Ga", "N", "Ga", "N", "N", "N", "Ga", "Ga", "Al", "N", "Al", "N", "Al", "N", "Al", "N", "Ga", "N", "Ga", "N", "Ga", "N", "Ga", "N", "Al", "N", "Al", "N", "Al", "N", "Al", "N", "Ga", "N", "Ga", "N", "Ga", "N", "Ga", "N", "Al", "N", "Al", "N", "Al", "N", "Al", "N", "Ga", "N", "Ga", "N", "Ga", "N", "Ga", "N", "Al", "N", "Al", "N", "Al", "N", "Al", "N", "Ga", "N", "Ga", "N", "Ga", "N", "Ga", "N", "Al", "N", "Al", "N", "Al", "N", "Al", "N", "Ga", "N", "Ga", "N", "Ga", "N", "Ga", "N", "Al", "Al", "N", "N", "Al", "Al", "N", "N", "Ga", "Ga", "N", "N", "N", "N", "Ga", "Ga", "N", "N", "Al", "Al", "N", "N", "Al", "Al", "Ga", "Ga", "N", "N", "N", "N", "Ga", "Ga", "O", "N", "Al", "Al", "O", "O", "Ir", "Ir", "O", "O", "O", "O", "Ir", "Ir", "O", "O", "O", "O", "Ir", "Ir", "O", "O", "O", "O", "Ir", "Ir", "O", "O", "O", "O", "Ir", "Ir", "O", "O", "O", "O", "Ir", "Ir", "O", "O", "O", "O", "Ir", "Ir", "O", "O", "O", "O", "Ir", "Ir", "O", "O", "O", "O", "Ir", "Ir", "O", "O", "O", "O", "Ir", "Ir"], "cartesian_positions_angstrom": [[6.244, 6.236, -15.088], [3.056, 6.249, -15.058], [4.474, 1.596, -14.953], [4.655, 5.107, -14.745], [1.506, 5.051, -14.731], [4.63, 8.426, -14.638], [1.509, 8.657, -14.627], [6.187, 3.896, -14.468], [3.133, 3.956, -14.369], [5.969, 2.089, -13.835], [1.545, 0.352, -13.95], [3.388, 2.255, -13.442], [6.08, 0.219, -13.052], [1.415, 2.107, -12.942], [3.275, 0.288, -12.931], [4.703, 5.413, -12.801], [1.508, 5.365, -12.792], [3.144, 5.133, -11.636], [6.277, 5.162, -11.581], [3.195, 3.194, -11.512], [6.254, 10.133, -11.27], [3.151, 10.14, -11.203], [6.267, 3.374, -11.157], [6.288, 8.354, -11.13], [3.14, 8.363, -11.107], [1.603, 2.572, -10.582], [4.69, 2.593, -10.48], [1.588, 5.706, -10.423], [1.542, 0.579, -10.444], [4.714, 5.706, -10.416], [4.726, 0.603, -10.41], [4.713, 7.575, -10.371], [1.571, 7.577, -10.366], [1.588, 3.191, -8.7], [1.579, 5.095, -8.658], [4.718, 5.107, -8.644], [4.708, 3.207, -8.646], [1.56, 10.218, -8.602], [4.723, 10.216, -8.585], [4.719, 8.324, -8.593], [1.569, 8.326, -8.592], [0.01, 2.565, -7.756], [0.006, 5.672, -7.714], [3.138, 2.557, -7.736], [3.14, 0.591, -7.712], [3.145, 5.677, -7.709], [6.29, 0.6, -7.702], [3.143, 7.635, -7.7], [6.291, 7.631, -7.698], [3.144, 0.012, -5.899], [3.145, 8.314, -5.891], [3.145, 5.104, -5.906], [3.143, 3.208, -5.907], [0.001, 0.014, -5.896], [-0.0, 8.314, -5.891], [0.001, 5.102, -5.908], [0.003, 3.207, -5.917], [1.573, 7.647, -4.994], [1.573, 5.681, -4.994], [1.573, 2.55, -4.994], [1.573, 0.584, -4.994], [4.718, 7.647, -4.994], [4.718, 5.681, -4.994], [4.718, 2.55, -4.994], [4.718, 0.584, -4.994], [4.718, 0.012, -3.178], [4.718, 8.314, -3.178], [4.718, 5.109, -3.178], [4.718, 3.217, -3.178], [1.573, 0.012, -3.178], [1.573, 8.314, -3.178], [1.573, 5.109, -3.178], [1.573, 3.217, -3.178], [3.145, 7.647, -2.27], [3.145, 5.681, -2.27], [3.145, 2.55, -2.27], [3.145, 0.584, -2.27], [0.0, 7.647, -2.27], [0.0, 5.681, -2.27], [0.0, 2.55, -2.27], [0.0, 0.584, -2.27], [0.0, 0.012, -0.454], [0.0, 8.314, -0.454], [0.0, 5.109, -0.454], [0.0, 3.217, -0.454], [3.145, 0.012, -0.454], [3.145, 8.314, -0.454], [3.145, 5.109, -0.454], [3.145, 3.217, -0.454], [4.718, 7.647, 0.454], [4.718, 5.681, 0.454], [4.718, 2.55, 0.454], [4.718, 0.584, 0.454], [1.573, 7.647, 0.454], [1.573, 5.681, 0.454], [1.573, 2.55, 0.454], [1.573, 0.584, 0.454], [1.573, 0.012, 2.27], [1.573, 8.314, 2.27], [1.573, 5.109, 2.27], [1.573, 3.217, 2.27], [4.718, 0.012, 2.27], [4.718, 8.314, 2.27], [4.718, 5.109, 2.27], [4.718, 3.217, 2.27], [0.0, 7.647, 3.178], [0.0, 5.681, 3.178], [0.0, 2.55, 3.178], [0.0, 0.584, 3.178], [3.145, 7.647, 3.178], [3.145, 5.681, 3.178], [3.145, 2.55, 3.178], [3.145, 0.584, 3.178], [3.145, 0.012, 4.994], [3.145, 8.314, 4.994], [3.145, 5.109, 4.994], [3.145, 3.217, 4.994], [0.0, 0.012, 4.994], [0.0, 8.314, 4.994], [0.0, 5.109, 4.994], [0.0, 3.217, 4.994], [1.569, 7.637, 5.871], [1.582, 5.677, 5.919], [1.578, 2.56, 5.918], [1.565, 0.597, 5.892], [4.713, 7.637, 5.872], [4.727, 5.677, 5.919], [4.723, 2.559, 5.918], [4.71, 0.596, 5.893], [1.524, 10.22, 7.693], [4.67, 10.218, 7.695], [1.527, 8.316, 7.667], [4.668, 8.314, 7.67], [4.77, 5.097, 7.751], [1.626, 5.096, 7.752], [4.761, 3.21, 7.759], [1.617, 3.209, 7.76], [6.245, 7.614, 8.524], [3.093, 7.616, 8.534], [6.236, 0.617, 8.594], [3.089, 0.612, 8.596], [0.064, 5.656, 8.672], [3.21, 5.657, 8.675], [0.047, 2.57, 8.687], [3.193, 2.567, 8.689], [6.136, 8.366, 10.286], [2.984, 8.355, 10.31], [6.125, 10.228, 10.376], [2.97, 10.222, 10.377], [0.134, 3.165, 10.57], [3.283, 3.163, 10.571], [0.167, 5.078, 10.571], [3.312, 5.075, 10.572], [4.571, 7.609, 11.04], [1.406, 7.604, 11.093], [4.524, 0.498, 11.347], [1.379, 0.495, 11.356], [4.918, 5.781, 11.349], [1.774, 5.752, 11.346], [4.856, 2.472, 11.503], [1.709, 2.468, 11.506], [3.954, 7.943, 12.9], [0.764, 7.814, 12.963], [4.176, 9.777, 13.005], [1.024, 9.708, 13.018], [5.352, 3.051, 13.251], [2.207, 3.054, 13.252], [5.419, 6.55, 13.393], [2.229, 6.524, 13.402], [5.732, 10.136, 13.707], [2.59, 10.114, 13.706], [3.812, 5.362, 13.827], [0.664, 5.366, 13.816], [3.842, 3.546, 14.467], [0.696, 3.534, 14.47], [3.941, 1.723, 15.184], [0.794, 1.723, 15.187], [5.502, 7.301, 15.267], [2.351, 7.292, 15.27], [2.399, 0.566, 15.609], [5.544, 0.567, 15.61], [2.271, 3.976, 15.623], [5.418, 3.976, 15.62], [0.818, 9.569, 15.929], [3.962, 9.572, 15.933], [3.924, 7.674, 16.45], [0.777, 7.675, 16.451], [3.884, 5.803, 17.049], [0.738, 5.808, 17.051], [5.47, 1.211, 17.426], [2.324, 1.225, 17.431], [5.448, 4.649, 17.468], [2.301, 4.648, 17.471], [5.492, 8.078, 17.618], [2.35, 8.072, 17.623], [3.881, 3.493, 17.89], [0.731, 3.495, 17.891], [3.896, 1.631, 18.549], [0.749, 1.633, 18.548], [3.911, 9.938, 19.124], [0.762, 9.937, 19.122], [5.47, 5.291, 19.321], [2.322, 5.302, 19.318], [5.485, 8.749, 19.461], [2.34, 8.76, 19.474], [5.47, 2.043, 19.664], [2.32, 2.09, 19.676], [3.909, 7.583, 19.827], [0.767, 7.583, 19.824], [3.894, 5.723, 20.465], [0.755, 5.722, 20.47], [3.85, 3.868, 21.145], [0.738, 3.868, 21.164], [5.487, 9.348, 21.314], [2.337, 9.425, 21.323], [5.429, 2.697, 21.476], [2.289, 2.665, 21.557], [5.469, 6.204, 21.588], [2.335, 6.183, 21.597], [3.903, 1.488, 21.829], [0.695, 1.491, 21.837], [3.935, 9.833, 22.469], [0.742, 9.837, 22.473]]}}, {"contact_face": "(210)", "contact_strains_percent": [1.6, -0.5], "area_angstrom2": 64.1, "formula": "Al35Ga32Ir25N62O55", "electron_barrier_eV": 2.38, "hole_barrier_eV": 1.8, "interface_energy_J_per_m2": 0.07, "rough_electron_barrier_at_the_opposite_face_eV": 2.95, "k_mesh": [4, 4, 1], "largest_force_eV_per_angstrom": 0.28, "relaxation_settled": true, "thickest_mixed_layer_angstrom": 0.9, "contact_atoms": 80, "contact_atoms_over_3.6_angstrom_from_the_semiconductors": 42, "structure_from_the_learned_potential": {"lattice_angstrom": [[6.291, 0.0, 0.0], [0.0, 10.195, 0.0], [-1.948, 4.048, 35.777]], "species": ["O", "O", "Ir", "Ir", "O", "O", "O", "O", "Ir", "Ir", "Ir", "O", "Ir", "O", "O", "O", "O", "O", "Al", "Al", "N", "O", "Al", "Al", "O", "O", "N", "N", "N", "Ga", "Ga", "Ga", "N", "Ga", "Al", "Al", "Al", "N", "N", "Al", "N", "N", "N", "N", "N", "N", "Ga", "Ga", "Ga", "Ga", "Al", "N", "Al", "N", "Al", "N", "Al", "N", "Ga", "N", "Ga", "N", "Ga", "N", "Ga", "N", "Al", "N", "Al", "N", "Al", "N", "Al", "N", "Ga", "N", "Ga", "N", "Ga", "N", "Ga", "N", "Al", "N", "Al", "N", "Al", "N", "Al", "N", "Ga", "N", "Ga", "N", "Ga", "N", "Ga", "N", "Al", "N", "Al", "N", "Al", "N", "Al", "N", "Ga", "N", "Ga", "N", "Ga", "N", "Ga", "N", "Al", "N", "Al", "N", "Al", "N", "Al", "N", "Ga", "N", "Ga", "N", "Ga", "N", "Ga", "N", "N", "N", "Al", "Al", "Al", "Al", "N", "N", "Ga", "Ga", "N", "N", "N", "N", "Ga", "Ga", "O", "N", "O", "Al", "Al", "Al", "O", "O", "Ir", "O", "O", "O", "O", "Ir", "Ir", "O", "O", "O", "O", "Ir", "Ir", "O", "O", "O", "O", "Ir", "Ir", "O", "O", "O", "O", "Ir", "Ir", "O", "O", "O", "O", "Ir", "Ir", "O", "O", "O", "O", "Ir", "Ir", "O", "O", "O", "O", "Ir", "Ir", "O", "O", "O", "O", "Ir", "Ir", "O", "O", "O", "O", "Ir", "Ir"], "cartesian_positions_angstrom": [[6.2, 9.214, -15.164], [3.024, 9.212, -15.143], [4.616, 0.159, -14.846], [1.479, 0.23, -14.835], [1.431, 6.854, -14.933], [4.532, 6.799, -14.907], [6.159, 1.401, -14.682], [3.11, 1.377, -14.534], [1.559, 4.983, -14.343], [4.168, 4.893, -14.267], [6.003, 3.189, -13.978], [1.6, 3.269, -13.396], [3.471, 2.689, -13.175], [6.099, 5.075, -13.072], [4.61, 9.912, -12.913], [1.477, 10.111, -12.876], [2.897, 5.782, -12.965], [5.218, 2.165, -12.525], [6.202, 10.122, -11.704], [3.089, 10.065, -11.645], [3.204, 3.275, -11.287], [6.262, 8.325, -11.245], [6.264, 5.086, -11.24], [3.098, 5.177, -11.286], [3.102, 8.31, -11.198], [0.088, 3.4, -10.801], [1.549, 0.565, -10.494], [4.694, 0.52, -10.482], [4.689, 5.747, -10.456], [4.697, 7.682, -10.426], [4.773, 2.444, -10.409], [1.527, 7.678, -10.415], [1.534, 5.753, -10.433], [1.646, 2.462, -10.38], [1.563, 10.218, -8.677], [4.711, 10.203, -8.671], [4.706, 5.095, -8.615], [4.71, 8.302, -8.617], [1.556, 8.316, -8.615], [1.564, 5.093, -8.607], [4.713, 3.205, -8.602], [1.627, 3.206, -8.584], [6.285, 0.585, -7.735], [3.142, 0.57, -7.728], [3.137, 5.688, -7.721], [6.28, 5.677, -7.722], [0.015, 2.547, -7.721], [3.134, 7.652, -7.714], [6.281, 7.646, -7.708], [3.169, 2.527, -7.683], [3.145, 0.009, -5.911], [3.144, 8.307, -5.899], [3.145, 5.107, -5.9], [3.149, 3.216, -5.881], [-0.0, 0.017, -5.916], [-0.002, 8.311, -5.899], [-0.001, 5.103, -5.899], [0.002, 3.211, -5.9], [1.573, 7.647, -4.994], [1.573, 5.681, -4.994], [1.573, 2.55, -4.994], [1.573, 0.584, -4.994], [4.718, 7.647, -4.994], [4.718, 5.681, -4.994], [4.718, 2.55, -4.994], [4.718, 0.584, -4.994], [4.718, 0.012, -3.178], [4.718, 8.314, -3.178], [4.718, 5.109, -3.178], [4.718, 3.217, -3.178], [1.573, 0.012, -3.178], [1.573, 8.314, -3.178], [1.573, 5.109, -3.178], [1.573, 3.217, -3.178], [3.145, 7.647, -2.27], [3.145, 5.681, -2.27], [3.145, 2.55, -2.27], [3.145, 0.584, -2.27], [0.0, 7.647, -2.27], [0.0, 5.681, -2.27], [0.0, 2.55, -2.27], [0.0, 0.584, -2.27], [0.0, 0.012, -0.454], [0.0, 8.314, -0.454], [0.0, 5.109, -0.454], [0.0, 3.217, -0.454], [3.145, 0.012, -0.454], [3.145, 8.314, -0.454], [3.145, 5.109, -0.454], [3.145, 3.217, -0.454], [4.718, 7.647, 0.454], [4.718, 5.681, 0.454], [4.718, 2.55, 0.454], [4.718, 0.584, 0.454], [1.573, 7.647, 0.454], [1.573, 5.681, 0.454], [1.573, 2.55, 0.454], [1.573, 0.584, 0.454], [1.573, 0.012, 2.27], [1.573, 8.314, 2.27], [1.573, 5.109, 2.27], [1.573, 3.217, 2.27], [4.718, 0.012, 2.27], [4.718, 8.314, 2.27], [4.718, 5.109, 2.27], [4.718, 3.217, 2.27], [0.0, 7.647, 3.178], [0.0, 5.681, 3.178], [0.0, 2.55, 3.178], [0.0, 0.584, 3.178], [3.145, 7.647, 3.178], [3.145, 5.681, 3.178], [3.145, 2.55, 3.178], [3.145, 0.584, 3.178], [3.145, 0.012, 4.994], [3.145, 8.314, 4.994], [3.145, 5.109, 4.994], [3.145, 3.217, 4.994], [0.0, 0.012, 4.994], [0.0, 8.314, 4.994], [0.0, 5.109, 4.994], [0.0, 3.217, 4.994], [1.563, 7.666, 5.955], [1.564, 5.713, 5.909], [1.576, 2.514, 5.818], [1.593, 0.557, 5.91], [4.707, 7.668, 5.954], [4.701, 5.718, 5.906], [4.718, 2.511, 5.805], [4.735, 0.556, 5.913], [4.72, 3.288, 7.518], [1.577, 3.271, 7.544], [4.674, 5.14, 7.736], [1.485, 5.132, 7.741], [4.802, 10.198, 7.778], [1.674, 10.204, 7.772], [4.643, 8.286, 7.868], [1.518, 8.288, 7.865], [6.263, 2.647, 8.33], [3.163, 2.664, 8.362], [3.272, 0.729, 8.587], [0.127, 0.699, 8.564], [6.205, 5.597, 8.685], [3.059, 5.538, 8.723], [6.192, 7.523, 8.774], [3.044, 7.523, 8.79], [4.02, 2.989, 10.144], [0.305, 3.036, 10.226], [1.714, 3.159, 10.127], [3.667, 1.209, 10.39], [0.468, 1.106, 10.377], [5.957, 4.722, 10.866], [5.91, 7.951, 10.642], [2.758, 7.924, 10.64], [2.84, 4.59, 10.69], [2.102, 0.75, 11.054], [5.222, 0.649, 11.052], [4.436, 5.69, 11.139], [1.205, 5.678, 11.169], [4.286, 7.513, 11.874], [1.141, 7.509, 11.873], [4.08, 9.304, 12.677], [0.944, 9.315, 12.647], [2.67, 3.85, 12.583], [5.767, 3.91, 12.608], [2.468, 0.308, 12.985], [5.613, 0.297, 12.991], [2.699, 7.068, 13.019], [5.845, 7.082, 13.028], [0.927, 1.535, 13.228], [4.083, 1.535, 13.228], [1.046, 3.447, 13.778], [4.195, 3.445, 13.788], [1.089, 5.292, 14.468], [4.23, 5.289, 14.476], [5.759, 9.958, 14.832], [2.611, 9.953, 14.826], [5.81, 6.455, 14.89], [2.664, 6.455, 14.888], [5.771, 3.021, 14.945], [2.619, 3.008, 14.944], [1.08, 7.624, 15.274], [4.225, 7.624, 15.269], [1.052, 9.484, 15.937], [4.198, 9.481, 15.934], [1.051, 1.19, 16.5], [4.196, 1.187, 16.499], [5.785, 5.864, 16.777], [2.642, 5.87, 16.778], [5.771, 2.397, 16.813], [2.627, 2.396, 16.812], [5.757, 8.939, 17.031], [2.632, 8.943, 17.03], [1.058, 3.579, 17.167], [4.202, 3.582, 17.159], [1.065, 5.4, 17.928], [4.211, 5.4, 17.934], [1.044, 7.248, 18.746], [4.193, 7.242, 18.761], [5.758, 1.826, 18.679], [2.635, 1.821, 18.678], [5.77, 8.479, 18.998], [2.597, 8.473, 18.976], [5.8, 4.888, 19.041], [2.637, 4.875, 19.042], [1.041, 9.732, 18.968], [4.172, 9.665, 19.116], [1.052, 1.324, 19.776], [4.193, 1.292, 19.797]]}, "structure_relaxed_in_r2scan": {"lattice_angstrom": [[6.291, 0.0, 0.0], [0.0, 10.195, 0.0], [-1.898, 4.031, 35.753]], "species": ["O", "O", "Ir", "Ir", "O", "O", "O", "O", "Ir", "Ir", "Ir", "O", "Ir", "O", "O", "O", "O", "O", "Al", "Al", "N", "O", "Al", "Al", "O", "O", "N", "N", "N", "Ga", "Ga", "Ga", "N", "Ga", "Al", "Al", "Al", "N", "N", "Al", "N", "N", "N", "N", "N", "N", "Ga", "Ga", "Ga", "Ga", "Al", "N", "Al", "N", "Al", "N", "Al", "N", "Ga", "N", "Ga", "N", "Ga", "N", "Ga", "N", "Al", "N", "Al", "N", "Al", "N", "Al", "N", "Ga", "N", "Ga", "N", "Ga", "N", "Ga", "N", "Al", "N", "Al", "N", "Al", "N", "Al", "N", "Ga", "N", "Ga", "N", "Ga", "N", "Ga", "N", "Al", "N", "Al", "N", "Al", "N", "Al", "N", "Ga", "N", "Ga", "N", "Ga", "N", "Ga", "N", "Al", "N", "Al", "N", "Al", "N", "Al", "N", "Ga", "N", "Ga", "N", "Ga", "N", "Ga", "N", "N", "N", "Al", "Al", "Al", "Al", "N", "N", "Ga", "Ga", "N", "N", "N", "N", "Ga", "Ga", "O", "N", "O", "Al", "Al", "Al", "O", "O", "Ir", "O", "O", "O", "O", "Ir", "Ir", "O", "O", "O", "O", "Ir", "Ir", "O", "O", "O", "O", "Ir", "Ir", "O", "O", "O", "O", "Ir", "Ir", "O", "O", "O", "O", "Ir", "Ir", "O", "O", "O", "O", "Ir", "Ir", "O", "O", "O", "O", "Ir", "Ir", "O", "O", "O", "O", "Ir", "Ir", "O", "O", "O", "O", "Ir", "Ir"], "cartesian_positions_angstrom": [[6.17, 9.206, -15.194], [2.983, 9.215, -15.18], [4.579, 0.147, -14.852], [1.438, 0.223, -14.865], [1.4, 6.83, -14.933], [4.51, 6.815, -14.884], [6.124, 1.39, -14.721], [3.081, 1.367, -14.575], [1.561, 4.99, -14.263], [4.149, 4.89, -14.241], [6.0, 3.187, -13.956], [1.614, 3.246, -13.348], [3.463, 2.667, -13.162], [6.059, 5.095, -13.057], [4.563, 9.896, -12.93], [1.446, 10.139, -12.899], [2.933, 5.8, -12.931], [5.259, 2.097, -12.522], [6.181, 10.16, -11.707], [3.072, 10.078, -11.642], [3.246, 3.276, -11.28], [6.253, 8.351, -11.246], [6.259, 5.095, -11.24], [3.106, 5.176, -11.271], [3.092, 8.327, -11.195], [0.101, 3.415, -10.806], [1.549, 0.584, -10.498], [4.684, 0.526, -10.484], [4.69, 5.753, -10.437], [4.691, 7.692, -10.434], [4.793, 2.447, -10.415], [1.516, 7.688, -10.424], [1.534, 5.76, -10.429], [1.664, 2.479, -10.385], [1.562, 10.223, -8.682], [4.709, 10.205, -8.673], [4.711, 5.096, -8.606], [4.709, 8.306, -8.623], [1.554, 8.322, -8.623], [1.564, 5.099, -8.603], [4.723, 3.206, -8.6], [1.636, 3.211, -8.584], [6.285, 0.587, -7.734], [3.141, 0.573, -7.725], [3.139, 5.692, -7.718], [6.284, 5.684, -7.714], [0.021, 2.548, -7.722], [3.132, 7.657, -7.719], [6.28, 7.653, -7.712], [3.177, 2.528, -7.683], [3.144, 0.008, -5.913], [3.144, 8.307, -5.901], [3.145, 5.107, -5.9], [3.15, 3.216, -5.879], [-0.001, 0.016, -5.918], [-0.002, 8.311, -5.9], [-0.001, 5.103, -5.898], [0.004, 3.212, -5.9], [1.573, 7.647, -4.994], [1.573, 5.681, -4.994], [1.573, 2.55, -4.994], [1.573, 0.584, -4.994], [4.718, 7.647, -4.994], [4.718, 5.681, -4.994], [4.718, 2.55, -4.994], [4.718, 0.584, -4.994], [4.718, 0.012, -3.178], [4.718, 8.314, -3.178], [4.718, 5.109, -3.178], [4.718, 3.217, -3.178], [1.573, 0.012, -3.178], [1.573, 8.314, -3.178], [1.573, 5.109, -3.178], [1.573, 3.217, -3.178], [3.145, 7.647, -2.27], [3.145, 5.681, -2.27], [3.145, 2.55, -2.27], [3.145, 0.584, -2.27], [0.0, 7.647, -2.27], [0.0, 5.681, -2.27], [0.0, 2.55, -2.27], [0.0, 0.584, -2.27], [0.0, 0.012, -0.454], [0.0, 8.314, -0.454], [0.0, 5.109, -0.454], [0.0, 3.217, -0.454], [3.145, 0.012, -0.454], [3.145, 8.314, -0.454], [3.145, 5.109, -0.454], [3.145, 3.217, -0.454], [4.718, 7.647, 0.454], [4.718, 5.681, 0.454], [4.718, 2.55, 0.454], [4.718, 0.584, 0.454], [1.573, 7.647, 0.454], [1.573, 5.681, 0.454], [1.573, 2.55, 0.454], [1.573, 0.584, 0.454], [1.573, 0.012, 2.27], [1.573, 8.314, 2.27], [1.573, 5.109, 2.27], [1.573, 3.217, 2.27], [4.718, 0.012, 2.27], [4.718, 8.314, 2.27], [4.718, 5.109, 2.27], [4.718, 3.217, 2.27], [0.0, 7.647, 3.178], [0.0, 5.681, 3.178], [0.0, 2.55, 3.178], [0.0, 0.584, 3.178], [3.145, 7.647, 3.178], [3.145, 5.681, 3.178], [3.145, 2.55, 3.178], [3.145, 0.584, 3.178], [3.145, 0.012, 4.994], [3.145, 8.314, 4.994], [3.145, 5.109, 4.994], [3.145, 3.217, 4.994], [0.0, 0.012, 4.994], [0.0, 8.314, 4.994], [0.0, 5.109, 4.994], [0.0, 3.217, 4.994], [1.563, 7.665, 5.952], [1.564, 5.713, 5.915], [1.576, 2.518, 5.818], [1.593, 0.56, 5.912], [4.707, 7.667, 5.951], [4.702, 5.719, 5.908], [4.718, 2.513, 5.804], [4.736, 0.558, 5.914], [4.723, 3.291, 7.522], [1.578, 3.273, 7.549], [4.672, 5.145, 7.737], [1.482, 5.135, 7.747], [4.804, 10.195, 7.774], [1.675, 10.202, 7.769], [4.64, 8.285, 7.87], [1.513, 8.288, 7.868], [6.266, 2.644, 8.325], [3.167, 2.667, 8.359], [3.275, 0.73, 8.581], [0.127, 0.699, 8.564], [6.199, 5.602, 8.701], [3.059, 5.554, 8.715], [6.192, 7.53, 8.778], [3.042, 7.528, 8.798], [4.034, 2.981, 10.148], [0.305, 3.055, 10.223], [1.702, 3.191, 10.122], [3.68, 1.21, 10.382], [0.477, 1.119, 10.373], [5.951, 4.735, 10.863], [5.896, 7.958, 10.653], [2.741, 7.944, 10.65], [2.843, 4.586, 10.693], [2.108, 0.792, 11.045], [5.232, 0.668, 11.044], [4.416, 5.693, 11.169], [1.198, 5.686, 11.192], [4.276, 7.516, 11.878], [1.128, 7.512, 11.879], [4.08, 9.305, 12.662], [0.944, 9.32, 12.632], [2.656, 3.829, 12.585], [5.764, 3.906, 12.603], [2.465, 0.313, 12.976], [5.612, 0.298, 12.986], [2.69, 7.072, 13.026], [5.838, 7.088, 13.036], [0.921, 1.54, 13.238], [4.083, 1.53, 13.243], [1.039, 3.442, 13.773], [4.194, 3.434, 13.78], [1.088, 5.285, 14.456], [4.231, 5.282, 14.459], [5.772, 9.943, 14.832], [2.617, 9.94, 14.823], [5.809, 6.444, 14.882], [2.664, 6.445, 14.877], [5.77, 3.035, 14.941], [2.616, 3.015, 14.934], [1.084, 7.604, 15.282], [4.229, 7.608, 15.279], [1.059, 9.474, 15.93], [4.204, 9.479, 15.923], [1.058, 1.187, 16.474], [4.204, 1.188, 16.469], [5.788, 5.849, 16.756], [2.642, 5.846, 16.758], [5.778, 2.385, 16.792], [2.634, 2.382, 16.793], [5.764, 8.958, 17.008], [2.634, 8.96, 16.999], [1.065, 3.561, 17.147], [4.209, 3.566, 17.141], [1.067, 5.388, 17.902], [4.212, 5.385, 17.902], [1.025, 7.214, 18.715], [4.182, 7.204, 18.686], [5.773, 1.793, 18.638], [2.649, 1.786, 18.647], [5.739, 8.422, 18.969], [2.58, 8.421, 18.951], [5.799, 4.872, 19.001], [2.645, 4.857, 19.011], [1.028, 9.671, 18.957], [4.161, 9.629, 19.068], [1.066, 1.274, 19.743], [4.208, 1.247, 19.761]]}}], "notes_on_the_results": {"notes": ["a negative interface energy may mean that the two crystals gain by reacting, or may come from where a free chemical potential was put in its range. The barrier is that of the arrangements found, and another search could give a different one", "the search could add or remove atoms at the chemical potentials given, as if from a reservoir, and the interface energy includes what that gained; had the two crystals been their only source, with pure elements left over or the alloy's proportions shifted, the same cells would give 0.77 J/m², or less if those elements reacted in turn"]}, "run_times": ["structure search with the learned potential PET-MAD, 2 runs (209 to 223 atoms): 765 to 1,275 s each on 16 vCPUs (AMD EPYC).", "r²SCAN relaxation in our DFT code, 2 runs (209 to 223 atoms): 511 to 817 s each on 16 vCPUs (Intel Xeon).", "r²SCAN single point in our DFT code (223 atoms): 1,612 s on 16 vCPUs (Intel Xeon).", "r²SCAN single point in our DFT code (209 atoms): 391 s on 16 vCPUs (Intel Xeon)."]}